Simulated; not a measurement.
{"formula": "Sc2Ir5SiB2", "space_group": "P4/mbm", "property": "optical response and colour of a metal", "method": {"name": "r²SCAN", "program": "dft", "known_error": "In our tests on 21 metals, its reflectance near 633 nm missed the measured one by 4 percentage points in the median, but by 19 to 28 in copper, TiN and AuAl₂, and in an earlier test by 38 in VN."}, "notes": ["The spectrum is that of independent particles, without local fields or spin–orbit coupling. The free electrons' damping isn't calculated, but taken as 0.1 eV. The transitions between bands are smeared by 0.1 eV, and their lifetimes, which would smooth peaks and dips, are left out.", "A reflectance is a flat surface's at normal incidence, and the colour is that of its mirror reflection in daylight. They and ε are means over polarisations. The film is free-standing and has that mean ε, and the sunlight is AM1.5G. The sphere is far smaller than the wavelength, and a value for a range is a mean over photon energy. The dip is the lowest clear local minimum from 390 to 750 nm, and its place is only rough.", "The lowest plasmon is taken as the first energy at which ε₁ rises through zero with an ε₂ under 2, or under 5 if that zero is sharp. The strongest peak of energy loss can lie far higher. Over 8 eV ε₁ often grazes zero, so the plasmon can be many eV wide, and another zero could have counted. Its energy hasn't been tested against measurement."], "values": {"unscreened_plasma_energy_of_free_electrons_eV": 3.32, "least_unscreened_plasma_energy_over_polarisations_eV": 1.96, "polarisation_of_plasmon_and_onset": "along c", "lowest_plasmon_eV": 23.03, "interband_onset_eV": null, "reflectance_percent": {"450 nm": 47, "550 nm": 49, "633 nm": 44, "650 nm": 43}, "permittivity_at_633_nm": {"ε1": 15, "ε2": 15}, "dip_in_reflectance": {"wavelength_nm": 700, "reflectance_percent": 42}, "interband_ε2": {"0.5 eV": 25, "0.75 eV": 24, "1 eV": 18, "1.25 eV": 12, "1.5 eV": 15, "2 eV": 15, "3 eV": 17, "5 eV": 13}, "colour_CIELAB": {"L*": 75, "a*": -3, "b*": 0, "C*": 3}, "sunlight_absorbed_by_an_opaque_piece_percent": 50, "daylight_through_a_10_nm_film_percent": 22, "width_of_hyperbolic_range_eV": 0.21, "absorption_of_a_small_sphere_in_water_um2_per_um3": {"400 to 700 nm": 9.5, "700 to 1350 nm": 5.3}, "mean_interband_ε2_from_800_to_2500_nm": 19}, "structure": {"cell": {"a": 9.187, "c": 3.108}, "sites": [["Sc", "4g", 0.1753, 0.6753, 0], ["Ir", "2c", 0, 0.5, 0.5], ["Ir", "8j", 0.0704, 0.2123, 0.5], ["Si", "2a", 0, 0, 0], ["B", "4g", 0.3761, 0.8761, 0]], "relaxed_in": "r²SCAN", "starting_structure": "a measured one from the Crystallography Open Database"}, "ground_state": {"method": "r²SCAN", "program": "dft", "energy_above_hull_meV_per_atom": 0, "magnetic_order": "none"}, "notes_on_the_results": {"notes": ["The free electrons' plasma energy is 3.32 eV (2.0 across c and 5.0 along c). The plasmon is given for light polarised along c, where the crystal conducts best. That polarisation's ε₁ first rises through zero at 1.60 eV, but with an ε₂ of 8.5 that is too damped to count as a plasmon. The lowest zero that is sharp, or has little loss, is the plasmon at 23.03 eV.", "Up to 8 eV, the mean ε₂ of the transitions between bands has local peaks of 20 at 2.3 eV and 17 at 3.8 eV. For light polarised along c, the ε₂ of the transitions between bands is already over 1 at 0.3 eV, the lowest energy that is looked at, so no onset is given. A clear window, in which it stays under 1 just above the plasmon, is looked for only where the plasmon lies under 5 eV.", "At 633 nm, by axis, ε is 16 + 19i across c and 11 + 7.6i along c. Depending on the polarisation, it reflects 48% across c and 35% along c, a contrast of 14 points by the unrounded values.", "Between 0.5 and 5 eV, a small sphere of it in water absorbs with its most prominent peak at 1.60 eV, where its cross-section for each volume is 8.3 μm² per μm³ and ε is −0.06 + 8.5i for the polarisation that absorbs most. By 5 eV that cross-section has risen further, to 37. The sphere's plasmon needs ε₁ near −3.5 and a small ε₂.", "From 1.04 eV to 1.25 eV the crystal is hyperbolic: ε₁ is negative for one polarisation and positive for another, and in both larger in size than ε₂. The loss matters least at 1.16 eV, where ε is 18 + 13i across c and −18 + 16i along c. Its lower end is set by the negative ε₁, and just beyond it ε is −24 + 24i along c. Its upper end is set by the negative ε₁, and just beyond it ε is −12 + 12i along c."]}, "run_times": {"this_property": ["r²SCAN single point with independent-particle optics (20 atoms, 224 k-points, 153 empty bands): 24 min on 16 vCPUs (AMD EPYC)."]}}